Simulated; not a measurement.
{"formula": "TlSe", "space_group": "I4/mcm", "property": "electric field gradients and quadrupole couplings", "method": {"name": "r²SCAN+rVV10", "program": "dft", "known_error": "In our tests on 74 crystals, 83 quadrupole couplings of various elements lay typically 10% from the measured ones, and within 25% four times in five, though small ones can be far off."}, "notes": ["The gradients are for atoms at rest. Vzz is the tensor's principal value of largest size. A site's number counts its element's sites in the structure's order.", "Spin–orbit coupling is left out, which can move the gradients at and beside Tl. In our tests it moved some heavy elements' by next to nothing, and Bi's in Bi₂Se₃ by over half.", "We haven't compared a gradient at Tl1 and Tl2 with measurement, so the known error doesn't cover it."], "caution": "The crystal's structure or ground state is in some doubt; see the notes after the results.", "structure": {"cell": {"a": 8.022, "c": 7.028}, "sites": [["Tl", "4a", 0, 0, 0.25], ["Tl", "4b", 0, 0.5, 0.25], ["Se", "8h", 0.1802, 0.6802, 0]], "relaxed_in": "r²SCAN+rVV10", "starting_structure": "a measured one from the Crystallography Open Database"}, "values": {"sites": {"Tl1": {"Vzz_1e21_V_per_m2": 2.63, "asymmetry": 0.0}, "Tl2": {"Vzz_1e21_V_per_m2": -7.5, "asymmetry": 0.0}, "Se": {"Vzz_1e21_V_per_m2": -24.7, "asymmetry": 0.41, "Vzz_axis": "at right angles to c"}}}, "ground_state": {"method": "r²SCAN+rVV10", "program": "dft", "energy_above_hull_meV_per_atom": 0, "magnetic_order": "none"}, "notes_on_the_results": {"notes": ["By Löwdin's projections, Se's p orbital along the axis of Vzz holds 1.65 electrons, and the two across it 1.39 each on average. These counts move charge from anions to cations, so they compare only between sites with like neighbours, and to about 0.03 electron. In our tests such counts followed large changes of a gradient, but not always those of about 10%.", "The remaining notes are on the crystal's structure and ground state.", "Learned potentials relaxed some other structures of this formula and put them higher, and DFT didn't calculate them, so one may still be lower.", "In r²SCAN+rVV10, a gap as narrow as this crystal's is often half the real one, or less."]}, "run_times": {"this_property": ["r²SCAN+rVV10 single point with electric field gradients (8 atoms, 192 k-points): 17 s on 4 vCPUs (AMD EPYC).", "r²SCAN+rVV10 single point (8 atoms, 192 k-points): 22 s on 4 vCPUs (AMD EPYC).", "Together these used 2.6 vCPU-minutes."]}}